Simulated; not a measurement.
{"formula": "Na10SrSn12", "space_group": "I-43m", "property": "infrared spectrum", "method": {"name": "r²SCAN, from the harmonic vibrations at Γ and the Born charges", "program": "dft", "known_error": "In our tests of r²SCAN on 200 measured infrared and Raman lines of 41 crystals, half of the frequencies were within 1.6% and nine in ten within 7%, soft ones worst, but no intensity was compared with a measurement."}, "notes": ["By symmetry, the optical modes are 3A1 + 5E, seen in Raman spectra alone; 10T2, seen in both Raman and infrared spectra; and 2A2 + 7T1, seen in neither.", "The lines are at their harmonic, transverse frequencies. Stability away from Γ wasn't calculated. Intensities are areas, averaged over directions and for a mole of the formula as it's written. A relative one has the largest as 100, and is null where symmetry forbids the line. Only the main shares of the kinetic energy are given.", "The values leave out spin–orbit coupling."], "structure": {"cell": {"a": 11.261}, "sites": [["Na", "8c", 0.1941, 0.1941, 0.1941], ["Na", "12d", 0.25, 0.5, 0], ["Sr", "2a", 0, 0, 0], ["Sn", "24g", 0.0917, 0.0917, 0.7202]], "relaxed_in": "r²SCAN", "starting_structure": "a measured one from the Crystallography Open Database"}, "values": {"infrared_active_lines": 10, "strongest_line_cm-1": 150, "its_intensity_km_per_mol": 1478, "total_intensity_km_per_mol": 3412, "highest_polar_longitudinal_frequency_cm-1": 168, "lines": [{"frequency_cm-1": 26, "symmetry": "T1", "relative_intensity": null, "raman_active": false, "kinetic_energy": "Sn 97%"}, {"frequency_cm-1": 39, "symmetry": "T1", "relative_intensity": null, "raman_active": false, "kinetic_energy": "Sn 88%"}, {"frequency_cm-1": 52, "symmetry": "A2", "relative_intensity": null, "raman_active": false, "kinetic_energy": "Sn 77%, Na 23%"}, {"frequency_cm-1": 55, "symmetry": "E", "relative_intensity": null, "raman_active": true, "kinetic_energy": "Sn 89%"}, {"frequency_cm-1": 71, "symmetry": "T2", "relative_intensity": 0, "raman_active": true, "kinetic_energy": "Sn 86%"}, {"frequency_cm-1": 84, "symmetry": "T1", "relative_intensity": null, "raman_active": false, "kinetic_energy": "Sn 57%, Na 43%"}, {"frequency_cm-1": 86, "symmetry": "E", "relative_intensity": null, "raman_active": true, "kinetic_energy": "Na 70%, Sn 30%"}, {"frequency_cm-1": 86, "symmetry": "T2", "relative_intensity": 2, "raman_active": true, "kinetic_energy": "Sn 64%, Na 30%"}, {"frequency_cm-1": 89, "symmetry": "T1", "relative_intensity": null, "raman_active": false, "kinetic_energy": "Na 50%, Sn 50%"}, {"frequency_cm-1": 95, "symmetry": "T2", "relative_intensity": 48, "raman_active": true, "kinetic_energy": "Na 75%, Sn 21%"}, {"frequency_cm-1": 104, "symmetry": "T1", "relative_intensity": null, "raman_active": false, "kinetic_energy": "Na 69%, Sn 31%"}, {"frequency_cm-1": 105, "symmetry": "T2", "relative_intensity": 11, "raman_active": true, "kinetic_energy": "Na 51%, Sn 37%"}, {"frequency_cm-1": 111, "symmetry": "A2", "relative_intensity": null, "raman_active": false, "kinetic_energy": "Na 77%, Sn 23%"}, {"frequency_cm-1": 111, "symmetry": "E", "relative_intensity": null, "raman_active": true, "kinetic_energy": "Sn 60%, Na 40%"}, {"frequency_cm-1": 111, "symmetry": "A1", "relative_intensity": null, "raman_active": true, "kinetic_energy": "Sn 76%, Na 24%"}, {"frequency_cm-1": 120, "symmetry": "T2", "relative_intensity": 1, "raman_active": true, "kinetic_energy": "Na 57%, Sr 23%, Sn 20%"}, {"frequency_cm-1": 133, "symmetry": "T2", "relative_intensity": 62, "raman_active": true, "kinetic_energy": "Na 77%, Sn 23%"}, {"frequency_cm-1": 135, "symmetry": "T1", "relative_intensity": null, "raman_active": false, "kinetic_energy": "Na 60%, Sn 40%"}, {"frequency_cm-1": 135, "symmetry": "E", "relative_intensity": null, "raman_active": true, "kinetic_energy": "Na 63%, Sn 37%"}, {"frequency_cm-1": 140, "symmetry": "T2", "relative_intensity": 3, "raman_active": true, "kinetic_energy": "Sn 50%, Na 37%"}, {"frequency_cm-1": 141, "symmetry": "A1", "relative_intensity": null, "raman_active": true, "kinetic_energy": "Na 55%, Sn 45%"}, {"frequency_cm-1": 141, "symmetry": "T1", "relative_intensity": null, "raman_active": false, "kinetic_energy": "Na 62%, Sn 38%"}, {"frequency_cm-1": 148, "symmetry": "E", "relative_intensity": null, "raman_active": true, "kinetic_energy": "Sn 84%, Na 16%"}, {"frequency_cm-1": 150, "symmetry": "T2", "relative_intensity": 100, "raman_active": true, "kinetic_energy": "Na 90%"}, {"frequency_cm-1": 154, "symmetry": "T2", "relative_intensity": 0, "raman_active": true, "kinetic_energy": "Sn 41%, Na 39%, Sr 19%"}, {"frequency_cm-1": 165, "symmetry": "A1", "relative_intensity": null, "raman_active": true, "kinetic_energy": "Sn 79%, Na 21%"}, {"frequency_cm-1": 168, "symmetry": "T2", "relative_intensity": 2, "raman_active": true, "kinetic_energy": "Sn 71%, Na 16%"}]}, "ground_state": {"method": "r²SCAN", "program": "dft", "energy_above_hull_meV_per_atom": 0, "magnetic_order": "none"}, "notes_on_the_results": {"notes": ["The Born charges, as means over directions and each element's atoms, are 1.36 for Na, −0.75 for Sr and −1.07 for Sn. A line's dipole needn't follow from the mean Born charges, since their principal values run from 0.41 to 2.43 for Na and from −1.79 to −0.65 for Sn. A flat surface's strongest phonon polariton, at which the permittivity is −1, lies at 162 cm⁻¹.", "The remaining notes are on the crystal's structure and ground state.", "At its size, the gap in r²SCAN is typically 20 to 40% too narrow, by our tests, and can be under half the real one."]}, "run_times": {"this_property": ["r²SCAN DFPT Γ-point phonons, permittivity and Born charges with their ground state (23 atoms, 32 k-points, 108-point k-mesh for the density and further k-points of its own for the field's response): 2.3 min on 16 vCPUs (AMD EPYC)."]}}